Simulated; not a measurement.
{"formula": "KZnInCl4", "space_group": "P2_1/m", "property": "Bader charges", "method": {"name": "r²SCAN+rVV10, with Bader's analysis of the density", "program": "our DFT code", "known_error": "In our tests on over 100 crystals, our DFT code's and VASP's mean charges of an element differed by 0.01 e in the median, and by about 0.3 e at most, in perchlorates, where our DFT code's match a calculation with all the electrons."}, "notes": ["A Bader charge is not an oxidation state: in a salt it's usually smaller, and in an alloy it also counts how the atoms share the space.", "Our own script averages the atoms' charges, and gives any maximum of the density on a bond between two like atoms of a non-metal or metalloid to those atoms.", "The remaining notes are on the crystal's structure and ground state.", "The gap of a halide in r²SCAN+rVV10 is typically 25 to 35% too narrow, by our tests."], "structure": {"cell": {"a": 6.607, "b": 6.912, "c": 8.938, "beta": 109.85}, "sites": [["K", "2e", 0.198, 0.25, 0.0321], ["Zn", "2e", 0.7996, 0.25, 0.2195], ["In", "2e", 0.2981, 0.25, 0.5766], ["Cl", "2e", 0.5709, 0.25, 0.3549], ["Cl", "2e", 0.6349, 0.25, 0.9522], ["Cl", "4f", -0.028, 0.495, 0.718]], "relaxed_in": "r²SCAN+rVV10", "starting_structure": "a calculated one from the Alexandria database"}, "values": {"mean_charges_e": {"K": 0.87, "Zn": 1.13, "In": 0.83, "Cl": -0.71}, "mean_basin_volumes_Å3": {"K": 21.1, "Zn": 12.0, "In": 30.5, "Cl": 32.1}}, "ground_state": {"method": "r²SCAN+rVV10", "program": "our DFT code", "energy_above_hull_meV_per_atom": 10, "magnetic_order": "none"}, "run_times": {"this_property": ["Our DFT code, r²SCAN+rVV10 single point with Bader charges (14 atoms, 96 k-points): 18 s on 16 vCPUs (Intel Xeon)."]}}